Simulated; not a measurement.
{"formula": "Ba4TiSb4", "space_group": "P4_2/nmc", "property": "band gap under pressure", "method": {"name": "r²SCAN+rVV10, from cells of slightly less and more volume with the shape and atoms relaxed, at 0 K", "program": "dft", "known_error": "In our tests of r²SCAN on nine mostly stiff crystals without moments, the gap's dE/d ln V was on average 1.0 eV from the measured one and its dE/dP 7 meV per GPa, though a soft crystal's error per GPa can be many times that."}, "notes": ["The slopes leave out spin–orbit coupling, which can change them.", "The remaining notes are on the crystal's structure and ground state.", "Without spin–orbit coupling, a narrow gap in r²SCAN+rVV10 of a compound of Sb, Te, Hg or Tl can be too wide as well as too narrow.", "With spin–orbit coupling a gap in r²SCAN+rVV10 is usually too narrow, so it needn't be nearer the real one than the gap without."], "values": {"gap_slope_with_pressure_meV_per_GPa": -31.2, "gap_slope_with_log_volume_eV": 1.06, "least_direct_gap_slope_with_log_volume_eV": 1.02, "hydrostatic_bulk_modulus_GPa": 34.1}, "structure": {"origin_choice": 2, "cell": {"a": 9.975, "c": 7.267}, "sites": [["Ba", "8g", 0.25, 0.0228, 0.5653], ["Ti", "2a", 0.75, 0.25, 0.75], ["Sb", "8g", 0.25, 0.5249, 0.0484]], "relaxed_in": "r²SCAN+rVV10", "starting_structure": "a calculated one from the Alexandria database"}, "ground_state": {"method": "r²SCAN+rVV10", "program": "dft", "energy_above_hull_meV_per_atom": 17, "band_gap_eV": 0.83, "band_gap_with_spin_orbit_eV": 0.68, "magnetic_order": "none"}, "notes_on_the_results": {"notes": ["With 2% less and more volume (steps of 0.02 in ln V), and the shape and atoms relaxed, the pressure changes by +0.71 and −0.65 GPa, which is a bulk modulus of 34.1 GPa. Each 1% of volume changes a by 0.32% and c by 0.36%.", "The r²SCAN+rVV10 gap changes by −22 meV when squeezed and by +20 meV when stretched, so dE/d ln V is 1.06 eV and dE/dP is −31.2 meV per GPa.", "The least direct gap changes by −21 meV when squeezed and by +20 meV when stretched, so its dE/d ln V is 1.02 eV and its dE/dP is −29.9 meV per GPa.", "The remaining notes are on the crystal's structure and ground state.", "Another structure of this formula, one built by analogy with a form of Ba₄TiAs₄, in space group P-43n, lies 17 meV per atom below the crystal."]}, "run_times": {"this_property": ["r²SCAN+rVV10 relaxation in a fixed cell, 5 runs (18 atoms, 54 k-points): from 13 s (1 step) to 23 s (3 steps) on 16 vCPUs (AMD EPYC), summing to 96 s.", "r²SCAN+rVV10 single point with band energies, 3 runs (18 atoms, bands at 17 k-points): from 12 s (54 k-points) to 15 s (45 k-points) on 16 vCPUs (AMD EPYC), summing to 40 s.", "Together these used 36 vCPU-minutes."]}}